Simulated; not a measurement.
{"formula": "YN", "space_group": "Fm-3m", "property": "core-level shift in X-ray photoemission", "of": {"line": "Y 3d", "reference": "yttrium, in space group 194"}, "method": {"name": "r²SCAN without spin–orbit coupling, with a core electron taken out of one atom in a supercell of 32 atoms, and the valence electrons relaxed (ΔSCF). Our own script subtracts the reference crystal's result", "program": "VASP 6.6.1, with our DFT code and pydefect 0.10.1 for a charged supercell's images", "known_error": "In our tests on 31 lines of mostly covalent crystals with a gap and no oxygen or halogen, it missed the measured shifts by 0.3 eV on average, usually too high, and by about 0.9 in diamond, AlN and ZnS, while in ionic oxides most shifts were about 1 eV too high."}, "notes": ["The hole leaves the supercell charged. The screening part includes a correction of +0.28 eV for its periodic images, with the electrons' permittivity of 9.6 that our DFT code gives in r²SCAN.", "Counted from the valence band's top, as the known error's measurements of such crystals are too, a shift tells as much of that top as of the atom's charge. Counted from the Fermi level, as most spectra are, the line would lie higher by up to that top's real distance from the conduction band. The top is r²SCAN's, whose error differs between kinds of state, so a small shift between two crystals with unlike tops may be the functional's.", "A positive shift is a higher binding energy than the reference's. The initial-state part is from the level's depth in the ground state, and the screening part is positive where the hole is screened less well than in the reference. Satellites, vibrations and surfaces are left out.", "The level's depth is from the crystal's own cell, and the screening part from two runs of the supercell with the same settings, with the hole and without. There the hole's atom is a species of its own, and the others may have softer PAW files.", "The reference was calculated at its measured structure."], "structure": {"cell": {"a": 4.896}, "sites": [["Y", "4a", 0, 0, 0], ["N", "4b", 0.5, 0.5, 0.5]], "relaxed_in": "r²SCAN", "starting_structure": "a measured one from the Crystallography Open Database"}, "values": {"binding_energy_from_the_valence_band_top_eV": 154.97, "binding_energy_shift_eV": -0.83, "initial_state_part_eV": -2.29, "screening_part_eV": 1.45, "counted_from": "the valence band's top", "reference_counted_from": "the Fermi level"}, "ground_state": {"method": "r²SCAN", "program": "our DFT code", "energy_above_hull_meV_per_atom": 0, "magnetic_order": "none"}, "notes_on_the_results": {"notes": ["The remaining notes are on the crystal's structure and ground state.", "At its size, the gap in r²SCAN is typically 20 to 40% too narrow, by our tests, and can be under half the real one."]}, "run_times": {"this_property": ["Our DFT code, r²SCAN DFPT permittivity and Born charges with their ground state (2 atoms, 10×10×10 k-mesh, 15×15×15 k-mesh for the density and further k-points of its own for the field's response): 8 s on 4 vCPUs (AMD EPYC).", "pydefect, image-charge correction: 1 s on 4 vCPUs (Intel Xeon).", "Its runs, timed or not, include those on its reference."]}}